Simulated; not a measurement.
{"formula": "MnSn", "space_group": "P6_3/mmc", "property": "magnetic moments under pressure", "method": {"name": "r²SCAN, from cells of slightly less and more volume with the shape and atoms relaxed, at 0 K", "program": "dft", "known_error": "In our tests of r²SCAN on three strongly magnetic metals, the net moment's fall with pressure was within 12% of the measured one in two of them, but three times too small in YFe₂, and in 29 crystals whose d ln m/d ln V was 1 or more, another meta-GGA found no magnetic order in half, and typically differed by a factor of two in the rest."}, "notes": ["r²SCAN can give V, Cr or Mn moments that are too large, or that the real metal lacks, and may then make it far too soft. In one test, on ten metals in which a third or more of the atoms were of those elements and had at least 1 μB, three bulk moduli were 24 to 43% below the measured ones, and the rest within 18%.", "The values leave out spin–orbit coupling.", "The remaining notes are on the crystal's structure and ground state.", "r²SCAN puts grey tin, the reference for Sn, about 0.1 eV per atom too far below white tin, the metal (against the real difference in Mehl et al., arXiv:2010.07168). So a metal's formation energy can be about 0.1 eV too high for each Sn atom, as our fit to measured intermetallics also finds, with a wide scatter. That changes its energy above the hull only where elemental Sn is a competing phase.", "r²SCAN can give a metal moments that are too large, or that the real one lacks, and can choose the wrong order.", "r²SCAN's large moments on Mn made several metals' volumes over 5% too large in our tests."], "caution": "The crystal's structure or ground state is in some doubt; see the notes after the results.", "values": {"log_moment_slope_with_log_volume": 0.68, "hydrostatic_bulk_modulus_GPa": 64.0}, "structure": {"cell": {"a": 4.027, "c": 5.919}, "sites": [["Mn", "2a", 0, 0, 0], ["Sn", "2c", "1/3", "2/3", 0.25]], "relaxed_in": "r²SCAN", "starting_structure": "a calculated one from the Open Quantum Materials Database"}, "ground_state": {"method": "r²SCAN", "program": "dft", "energy_above_hull_meV_per_atom": 65, "magnetic_order": "ferromagnetic", "kind_of_order_is_decided_in_this_method": false}, "notes_on_the_results": {"notes": ["With 2% less and more volume (steps of 0.02 in ln V), and the shape and atoms relaxed, in the same magnetic order, the pressure changes by +1.32 and −1.24 GPa, which is a bulk modulus of 64.0 GPa. Each 1% of volume changes a by 0.38% and c by 0.24%.", "The integral of the spin density's size, which is 2.08 μB per atom, changes by −1.41% when squeezed and by +1.33% when stretched, so d ln m/d ln V is 0.68. The net moment changes by −0.037 and +0.031 μB per formula unit.", "The remaining notes are on the crystal's structure and ground state.", "The crystal's relaxation began in space group Pnma with 8 atoms in the primitive cell, and ended within 0.03 Å of the higher symmetry of space group P6_3/mmc.", "Another structure of this formula, one built by analogy with a form of FeSn, in space group P6/mmm, lies 55 meV per atom below the crystal.", "The magnetic order is undecided, since the lowest states are too close to rank with confidence."]}, "run_times": {"this_property": ["r²SCAN relaxation in a fixed cell, 8 runs (8 atoms, 540 k-points, spin-polarised): from 9 s (1 step) to 42 s (3 steps) on 16 vCPUs, summing to 3.3 min."]}}